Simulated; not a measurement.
{"material": "amorphous Si₇₁Ba₂₉ oxide", "family": "silicate glasses and oxynitrides", "design": {"base": "Si", "second": "Ba", "second_percent": 29, "third": null, "third_percent": 0, "fourth": null, "fourth_percent": 0, "nitrogen": 0}, "nominal_atomic_percent": {"Ba": 10.7, "O": 63.1, "Si": 26.2}, "method": "One cell of this glass, which learned potentials quenched from the melt and DFT then relaxed. One cell's values scatter about the glass's. Springs kept the hot anions from pairing. So fast a quench leaves more disorder than a real glass has, and the composition may really crystallise or unmix. VASP then calculated the cells in r²SCAN+rVV10 at one k-point, without spin. A cell counts as relaxed if no force is over 0.15 eV/Å. A learned potential proposes how the ions follow a strain or a field, and directions in which it slides are pinned. That can leave one cell's modulus a fifth too high. The moduli are Voigt's averages, an upper bound. Neighbours are counted within 1.32 times the cation's usual distance to its three nearest anions, and their means are over the cations. The mean bond length averages each kind of bond's median. The formation energy is from the elements' crystals and molecules, whose runs had their own cutoff and k-meshes, with no correction. The electrons' responses are plain r²SCAN's. The spectrum is of independent electrons on a finer mesh, with the empty bands raised by HSE06's shift. Tauc's line is fitted where α is 30,000 to 200,000 per cm, and no gap is given where it ends well below the cells' lowest transitions. The index is at 633 nm, from ε∞ in a finite field, with that spectrum's dispersion.", "check_against_measurements": {"summary": "Against measurements on dense films and bulk glasses of oxides and oxynitrides, this method's mean error, and its root-mean-square error in a change, were: density 1% low and 5% (45 cases); Young's modulus 18% low and 21% (29 cases); index 1% high and 3% (34 cases); dielectric constant κ 3% low and 37% (76 cases); Tauc gap 13% low and 23% (31 cases, and 1 with no value). Over amorphous materials of all sorts, they were 1% high and 2% for 50 bond lengths, and 1% high and 13% for 53 coordination numbers. No formation energy or thermal conductivity was compared.", "properties": {"density": {"bar": "met", "least_change_taken_as_resolved": "12%"}, "Young's modulus": {"bar": "missed, with an error in a change of 21% (23% among films), against a bar of 11% and 64% for predicting no change", "least_change_taken_as_resolved": "26%"}, "refractive index": {"bar": "missed, with an error in a change of 4.1% among films, against a bar of 3.5% and 19% for predicting no change", "least_change_taken_as_resolved": "7%"}, "dielectric constant κ": {"bar": "missed, with an error in a change of 37% (45% among films), against a bar of 15% and 90% for predicting no change", "least_change_taken_as_resolved": "45%"}, "Tauc gap": {"bar": "missed, with an error in a change of 23%, against a bar of 9% and 39% for predicting no change", "least_change_taken_as_resolved": "26%"}, "mean bond length": {"bar": "missed, with an error in a change of 2.7% among films, against a bar of 2% and 22% for predicting no change", "least_change_taken_as_resolved": "4%"}, "mean coordination number": {"bar": "missed, with an error in a change of 13% (15% among films), against a bar of 10% and 69% for predicting no change", "least_change_taken_as_resolved": "17%"}}}, "atoms_in_the_cell": {"Ba": 11, "O": 63, "Si": 26}, "density_g_per_cm3": 3.567, "youngs_modulus_gpa": 58.575, "mean_coordination": 4.946, "mean_bond_length_angstrom": 2.151, "formation_energy_ev_per_atom": -3.124, "bulk_modulus_gpa": 49.32, "shear_modulus_gpa": 22.493, "failures": [], "structure_from_the_learned_potential": {"cubic_cell_side_angstrom": 11.527, "positions_angstrom": {"Ba": [[9.336, 9.217, 8.841], [11.381, 0.107, 2.785], [9.505, 5.651, 6.605], [3.345, 1.087, 0.672], [5.481, 7.178, 6.388], [9.55, 5.52, 10.722], [11.306, 1.136, 6.664], [3.153, 9.525, 9.613], [10.563, 4.135, 3.425], [6.541, 0.262, 7.318], [3.885, 8.33, 2.692]], "O": [[10.398, 6.693, 4.303], [7.648, 8.892, 3.649], [2.114, 10.006, 6.65], [7.157, 4.689, 6.179], [6.338, 2.205, 1.335], [0.593, 2.319, 1.914], [8.543, 2.069, 10.096], [2.715, 4.206, 5.534], [4.249, 2.679, 8.973], [5.223, 3.823, 4.543], [1.752, 7.763, 7.703], [1.461, 6.652, 10.058], [5.777, 9.231, 10.785], [11.108, 4.559, 0.981], [5.689, 6.628, 10.925], [0.562, 8.286, 5.496], [8.248, 6.447, 2.511], [0.08, 3.806, 5.952], [3.39, 2.081, 3.926], [6.799, 2.712, 8.335], [5.574, 5.055, 8.671], [4.337, 7.317, 8.739], [1.934, 2.724, 7.546], [0.249, 9.651, 9.559], [7.2, 2.102, 5.103], [7.384, 10.815, 9.467], [9.418, 8.56, 1.665], [7.597, 4.27, 3.652], [4.316, 2.375, 6.427], [10.849, 6.765, 8.535], [8.082, 11.095, 5.193], [2.878, 11.202, 2.774], [8.033, 8.685, 6.326], [1.414, 5.26, 7.741], [4.74, 9.87, 7.203], [3.906, 11.38, 5.203], [4.193, 3.788, 0.983], [1.857, 3.463, 11.415], [1.488, 0.029, 10.992], [11.326, 9.952, 0.683], [3.263, 0.455, 7.766], [8.994, 1.575, 7.536], [9.725, 1.531, 4.325], [0.027, 7.3, 0.578], [7.6, 0.609, 2.938], [8.075, 7.707, 10.509], [9.008, 1.383, 0.955], [10.977, 2.484, 10.985], [5.768, 6.428, 3.493], [3.188, 7.931, 5.309], [6.082, 3.551, 10.691], [6.588, 4.857, 1.378], [4.897, 0.07, 10.364], [10.295, 0.039, 10.506], [2.508, 8.345, 0.413], [2.313, 5.828, 0.931], [10.002, 9.425, 4.602], [6.776, 8.184, 1.296], [6.924, 11.285, 0.541], [1.361, 0.626, 4.769], [9.102, 4.13, 8.601], [3.662, 5.135, 10.326], [0.213, 8.604, 2.892]], "Si": [[2.827, 0.519, 4.135], [1.604, 7.085, 0.093], [8.408, 9.471, 4.995], [1.487, 4.076, 6.65], [6.906, 5.548, 2.835], [0.919, 6.629, 8.514], [6.653, 7.923, 11.188], [0.368, 3.218, 0.615], [6.802, 3.717, 4.996], [5.814, 3.622, 0.738], [8.028, 8.043, 2.314], [11.02, 8.139, 4.321], [3.868, 3.14, 5.049], [4.777, 6.132, 9.657], [8.465, 2.673, 8.559], [8.22, 1.024, 4.385], [7.46, 1.004, 1.387], [3.552, 10.755, 6.652], [5.656, 3.504, 9.137], [3.41, 2.064, 7.737], [1.983, 8.419, 6.229], [11.016, 8.564, 1.425], [0.187, 10.695, 10.747], [3.002, 4.581, 0.149], [6.263, 10.815, 10.602], [9.719, 1.47, 10.99]]}}, "structure_relaxed_by_dft": {"cubic_cell_side_angstrom": 11.478, "positions_angstrom": {"Ba": [[9.298, 9.188, 8.791], [11.312, 0.099, 2.801], [9.459, 5.658, 6.588], [3.331, 1.092, 0.645], [5.474, 7.123, 6.34], [9.531, 5.48, 10.659], [11.281, 1.112, 6.67], [3.136, 9.497, 9.549], [10.522, 4.098, 3.432], [6.479, 0.258, 7.304], [3.872, 8.322, 2.694]], "O": [[10.316, 6.662, 4.266], [7.608, 8.87, 3.639], [2.082, 9.974, 6.586], [7.103, 4.697, 6.177], [6.302, 2.184, 1.354], [0.615, 2.281, 1.908], [8.498, 2.052, 10.056], [2.682, 4.195, 5.49], [4.233, 2.666, 8.939], [5.201, 3.835, 4.503], [1.762, 7.753, 7.7], [1.457, 6.609, 10.032], [5.736, 9.196, 10.709], [11.066, 4.533, 0.987], [5.619, 6.602, 10.908], [0.534, 8.191, 5.514], [8.242, 6.439, 2.465], [0.051, 3.778, 5.937], [3.387, 2.079, 3.871], [6.781, 2.7, 8.285], [5.566, 5.041, 8.64], [4.308, 7.293, 8.69], [1.924, 2.72, 7.513], [0.258, 9.58, 9.516], [7.161, 2.106, 5.112], [7.379, 10.78, 9.435], [9.382, 8.589, 1.655], [7.599, 4.269, 3.66], [4.298, 2.377, 6.384], [10.792, 6.755, 8.52], [8.035, 11.044, 5.213], [2.853, 11.141, 2.733], [7.992, 8.617, 6.315], [1.397, 5.257, 7.7], [4.71, 9.807, 7.152], [3.905, 11.33, 5.15], [4.179, 3.782, 0.991], [1.848, 3.445, 11.354], [1.488, 0.068, 10.869], [11.338, 9.928, 0.688], [3.248, 0.449, 7.712], [8.951, 1.497, 7.509], [9.689, 1.525, 4.343], [0.021, 7.268, 0.589], [7.561, 0.594, 2.96], [8.016, 7.645, 10.421], [8.961, 1.363, 0.966], [10.926, 2.459, 10.944], [5.782, 6.423, 3.488], [3.173, 7.893, 5.278], [6.07, 3.521, 10.652], [6.597, 4.827, 1.376], [4.887, 0.097, 10.277], [10.239, 0.013, 10.464], [2.498, 8.335, 0.417], [2.315, 5.812, 0.943], [9.961, 9.392, 4.606], [6.746, 8.173, 1.276], [6.866, 11.215, 0.561], [1.366, 0.644, 4.749], [9.109, 4.075, 8.535], [3.636, 5.094, 10.264], [0.226, 8.574, 2.898]], "Si": [[2.821, 0.522, 4.088], [1.601, 7.065, 0.106], [8.363, 9.428, 4.993], [1.463, 4.065, 6.617], [6.913, 5.536, 2.823], [0.913, 6.618, 8.491], [6.605, 7.887, 11.127], [0.371, 3.189, 0.616], [6.771, 3.72, 4.988], [5.798, 3.602, 0.747], [7.997, 8.036, 2.294], [10.967, 8.096, 4.313], [3.847, 3.14, 5.003], [4.742, 6.109, 9.613], [8.443, 2.631, 8.51], [8.18, 1.021, 4.405], [7.417, 0.979, 1.409], [3.53, 10.702, 6.594], [5.644, 3.487, 9.099], [3.398, 2.057, 7.697], [1.97, 8.373, 6.209], [10.983, 8.548, 1.425], [0.198, 10.65, 10.687], [2.988, 4.563, 0.15], [6.238, 10.776, 10.553], [9.667, 1.447, 10.951]]}}, "run_times": ["melt and quench on the learned potential PET-MAD-S 1.6 (with VASP's single points, to correct its pressure), 6 runs (98 to 100 atoms): 3,159 to 8,072 s each on 4 vCPUs (AMD EPYC, Intel Xeon).", "r²SCAN+rVV10 relaxation in VASP, 6 runs (98 to 100 atoms): 352 to 907 s each on 16 vCPUs (AMD EPYC, Intel Xeon).", "r²SCAN response to a field in VASP, 4 runs (98 to 100 atoms): 1,068 to 2,280 s each on 16 vCPUs (AMD EPYC).", "r²SCAN+rVV10 force constants in VASP, 4 runs (98 to 100 atoms): 402 to 1,012 s each on 16 vCPUs (AMD EPYC, Intel Xeon).", "r²SCAN+rVV10 elastic constants in VASP, 6 runs (98 to 100 atoms): 745 to 1,351 s each on 16 vCPUs (AMD EPYC, Intel Xeon).", "HSE06 levels in VASP, 4 runs (98 to 100 atoms): 224 to 255 s each on 16 vCPUs (AMD EPYC).", "r²SCAN optical spectrum in VASP, 4 runs (98 to 100 atoms): 667 to 1,418 s each on 16 vCPUs (AMD EPYC)."]}